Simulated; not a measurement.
{"formula": "Hf0.25Zr0.75SiO4", "space_group": "I4_1/amd", "property": "random alloy", "of": {"alloy": "Hf1-xZrxSiO4", "x": 0.75}, "method": {"name": "r²SCAN on a special quasirandom cell of 96 atoms, at 0 K and without the entropy of mixing; the gap is HSE06's without spin–orbit coupling, self-consistent on one k-point, plus what a dense mesh adds in the end members, and with degenerate band edges averaged", "program": "The DFT code, and icet 4.0 for the arrangement"}, "notes": ["A point with no name holds a band edge of an end member, and in the alloy may lie on a valley's slope.", "In our tests two codes' mixing energies differed by up to 1.3 meV per atom, which here would be 0.04 eV in the interaction parameter.", "The cell holds only 4 Hf atoms, so it is a rough stand-in for a random alloy, above all for the bowing.", "The distances are means over each shared site's 8 nearest atoms.", "The formation energy is relative to hcp Hf, ω-Zr (lower in r²SCAN than its usual form), diamond Si and O₂ molecules.", "Our list of phases has no other structure of this formula, so none was compared.", "Coordinates of k are in the reciprocal axes of the conventional cell."], "structure": {"origin_choice": 2, "cell": {"a": 6.613, "c": 5.984}, "sites": [[{"Hf": 0.25, "Zr": 0.75}, "4a", 0, 0.75, 0.125], ["Si", "4b", 0, 0.25, 0.375], ["O", "16h", 0, 0.0658, 0.1956]], "relaxed_in": "r²SCAN", "starting_structure": "one between the relaxed HfSiO4 and ZrSiO4, both begun in the structure of HfSiO4, which is a measured one from the Crystallography Open Database"}, "values": {"band_gap_eV": 6.56, "band_gap_with_spin_orbit_eV": 6.56, "gap_type": "indirect", "valence_top_at": "Γ", "conduction_bottom_at": "near k = (0.3, 0.3, 0.37)", "least_direct_gap_eV": 6.84, "gaps_to_the_conduction_edge_at_other_points_eV": {"near k = (0.53, 0.43, 0.47)": 6.56, "zone-boundary point k = (0.5, 0.5, 0)": 6.57, "near k = (0, 0, 0.16)": 6.85}, "bowing_at_this_x_eV": 0.81, "end_members_gaps_in_this_structure_eV": {"HfSiO4": 7.24, "ZrSiO4": 6.45}, "mixing_energy_meV_per_atom": 0.1, "interaction_parameter_eV_per_shared_site": 0.004, "formation_energy_eV_per_atom": -3.429, "density_g_per_cm3": 5.21, "volume_Å3_per_atom": 10.91, "volume_above_vegards_law_percent": 0.0, "mean_nearest_neighbour_distances_Å": {"Hf–O": 2.19, "Zr–O": 2.2}}, "ground_state": {"method": "r²SCAN", "program": "dft", "energy_above_hull_meV_per_atom": 0}, "notes_on_the_results": {"notes": ["The bowing is of the gap from Γ to near k = (0.3, 0.3, 0.37), which is 7.35 eV in HfSiO4 and 6.50 in ZrSiO4.", "The structure is the supercell's average, in HfSiO4's symmetry, and the atoms lie up to 0.01 Å from its sites. A learned potential took the relaxation's first steps, and DFT finished it."], "on_the_method": {"known_error": "In our tests on 19 crystals other than halides to which it gave over 6 eV, HSE06 missed the measured gap, mostly an edge of absorption, by 0.65 eV on average, and was usually too narrow."}}, "run_times": {"this_property": ["r²SCAN single point, 7 runs (12 atoms): from 2 s (45 k-points) to 11 s (4×4×4 k-mesh, spin-polarised) on 4 vCPUs (AMD EPYC), summing to 39 s.", "r²SCAN relaxation, 2 runs (12 atoms, 4×4×4 k-mesh): 7 s (4 steps) and 11 s (5 steps) on 4 vCPUs (AMD EPYC).", "r²SCAN relaxation (96 atoms, 2×2×2 k-mesh, 4 steps): 2.9 min on 16 vCPUs (AMD EPYC).", "r²SCAN single point with band energies, 9 runs (12 atoms): from 2 s (2×2×2 k-mesh, bands at 5 k-points) to 12 s (4×4×4 k-mesh, bands at 60 k-points) on 4 vCPUs, summing to 47 s.", "r²SCAN single point with band energies (96 atoms, 1 k-point, bands at 22 k-points): 3.6 min on 16 vCPUs (AMD EPYC).", "r²SCAN+SOC single point with band energies, 3 runs (12 atoms): from 12 s (2×2×2 k-mesh, bands at 5 k-points) to 20 s (45 k-points, bands at 11 k-points) on 4 vCPUs (AMD EPYC), summing to 48 s.", "The learned potential PET-MAD, first guess at the structure, which DFT may not use (12 atoms): 7 s on 4 vCPUs (AMD EPYC).", "The learned potential PET-MAD, relaxations of the shaken end members, with the choice of their supercell (96 atoms): 36 s on 4 vCPUs (AMD EPYC).", "HSE06 single point with band energies, 4 runs (12 atoms, bands at 5 k-points): from 14 s (2×2×2 k-mesh) to 42 s (45 k-points) on 16 vCPUs, summing to 97 s.", "icet and the learned potential PET-MAD, search for a special quasirandom structure, and its relaxation to start DFT from (96 atoms): 32 s on 4 vCPUs (AMD EPYC).", "HSE06 single point with unfolded bands (96 atoms, 1 k-point, bands at 5 k-points): 12 min on 16 vCPUs (AMD EPYC).", "Together these used 5.6 vCPU-hours.", "Of these, the runs added for a random alloy's supercell used 5.6 vCPU-hours.", "Its runs, timed or not, include those on its pure end members."]}}